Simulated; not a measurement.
{"formula": "Mg4CdS5", "space_group": "I-4m2", "property": "point defect", "of": {"defect": "Li on Mg's site", "site": ["Mg", "4e", 0, 0, 0.3974]}, "method": {"name": "r²SCAN supercell at one k-point, searched from several starting structures in PBEsol, corrected for its size, and set against HSE06's band edges", "program": "VASP 6.6.1, with our DFT code for the band edges and the permittivity, and pydefect 0.10.1 for the correction", "known_error": "Twenty-four acceptors' levels were 0.26 eV from measured ones on average, and mostly too deep, and localised holes were up to 0.8 eV too deep; formation energies were 0.5 eV off for Schottky and Frenkel pairs, nearly all in halides, and a like calculation of neutral oxygen vacancies was 0.8 eV off."}, "notes": ["This Li has no valence electron left to give once the defect's charge is −1, so at +1 the further holes are on the host's atoms. Only the nearest neighbours are listed, so longer bonds may be left out. HSE06 often makes so wide a gap too narrow, by a few tenths of an eV or, in the widest, by over 2 eV, so levels may lie further from one edge or both than is given, and one just inside the true gap may be missed. The edges' error also passes into the formation energies of charged states, and of those with a shallow or localised carrier.", "The remaining notes are on the crystal's structure and ground state.", "The gap in r²SCAN is typically 20 to 30% too narrow, by our tests."], "caution": "Some of these results are doubtful; see the notes after them.", "structure": {"cell": {"a": 4.037, "c": 28.479}, "sites": [["Mg", "4e", 0, 0, 0.2009], ["Mg", "4e", 0, 0, 0.3974], ["Cd", "2a", 0, 0, 0], ["S", "2c", 0, 0.5, 0.25], ["S", "4f", 0, 0.5, 0.054], ["S", "4f", 0, 0.5, 0.6518]], "relaxed_in": "r²SCAN", "starting_structure": "a calculated one, made by putting other elements into a structure from the Materials Project or the Crystallography Open Database and relaxing it with the learned potential PET-OMat"}, "values": {"host_band_gap_eV": 3.74, "stable_charges": [1, 0, -1], "transition_levels": [{"charges": "+1/0", "above_valence_band_eV": null, "below_conduction_band_eV": null}, {"charges": "0/-1", "above_valence_band_eV": 1.05, "below_conduction_band_eV": 2.69, "kind": "hole localised at the defect"}], "formation_energy_with_fermi_level_at_valence_band_top_eV": {"+1": 0.97, "0": 1.1, "-1": 2.14}, "formation_energy_with_fermi_level_in_mid_gap_eV": 0.27, "growth_for_these_energies": {"favours_the_defect": "most", "chemical_potentials_from_elements_at_0_K_eV": {"Li": -2.27, "Mg": -3.35}, "in_equilibrium_with": ["the phases into which the crystal would decompose, in its place", "elemental S", "solid MgS from the Materials Project", "solid Li₂S from the Materials Project"]}, "unpaired_electrons": {"+1": 0, "0": 1, "-1": 0}, "capture_of_a_carrier": {"charge_before": 0, "captures": "electron", "zero_phonon_line_eV": 2.69, "relaxation_energy_eV": 0.87, "mean_phonon_energy_meV": 32, "huang_rhys_factor": 27.0, "classical_barrier_to_nonradiative_capture_eV": 0.96, "emission_peak_if_radiative_eV": 1.82, "emission_width_at_300_K_eV": 0.53}}, "ground_state": {"method": "r²SCAN", "program": "our DFT code", "energy_above_hull_meV_per_atom": 27, "magnetic_order": "none"}, "notes_on_the_results": {"notes": ["Charges from +3 to −1 were calculated, in a supercell of 90 atoms whose images lie 12.1 Å apart. There, at one mean-value k-point, away from Γ, VASP relaxed 18 defect structures with PBEsol, and then, with r²SCAN, the best at each charge that the defect held. A relaxation stops, often at its first step in the second functional, once it is predicted to gain under 4 meV more in the first or 8 meV in the second, and that gain is counted. One that runs out of steps may have up to 50 meV left. The size correction (after Kumagai and Oba) uses a static permittivity of 6.7 to 6.8 by axis. Of two sites it is on the one that is lowest at a charge of −1, by 0.02 eV in PBEsol. Its other charges were started only there, and on another site its levels may differ.", "Aligned by the mean electrostatic potential, HSE06's valence-band top lies 0.43 eV below r²SCAN's, and its conduction-band bottom 0.06 eV above r²SCAN's, whose gap is 3.25 eV with the supercell's settings. Unless it is said below, a deep level stays put while those edges move, so its depth changes by that edge's shift.", "The level (+1/0) isn't settled, since if the localised hole comes out too deep, it comes out too near the valence band. The crossing (+1/−1) doesn't depend on that, and lies 0.59 eV above the valence-band top. At the level (0/−1) the hole is localised on a single S (one with 1 Li and 3 Mg neighbours). Its energy is taken from the orbital that it empties, in the distorted cell with that orbital filled, since r²SCAN would spread it out, and moves with the valence-band top from r²SCAN to HSE06.", "At a charge of −1, it has 4 S at 2.44 Å, where Mg had 4 S at 2.45 Å. At a charge of +1, it has 4 S at 2.31 to 2.45 Å, where Mg had 4 S at 2.45 Å, and lies 0.4 Å off the site, and 2 S atoms have moved 1.0 Å off their sites, and two S have formed a bond of 2.11 Å. At a charge of 0 the defect has the localised hole. 81% of its orbital is on one S. The S's 3 bonds to Mg, of 2.41 Å, lengthen by 0.10 Å, and its bond to Li, of 2.43 Å, lengthens by 0.82 Å. The S moves 0.42 Å relative to those neighbours.", "These energies put the crystal 27 meV per atom above its competing phases of other formulas, which is within the functional's error, so it is taken as level with them, which narrows the chemical potentials' range or fixes them.", "At a charge of 0 the defect can capture an electron from the conduction-band bottom, which frees 2.69 eV. The atoms then move, by 3.1 amu^½ Å in mass-weighted distance, and give 0.87 eV to phonons, so the emission peaks at 1.82 eV. Of that relaxation, 0.15 eV is the correction for the cell's size, mostly for the ions' polarisation beyond it. The motion and its forces are only those within the cell. By the forces that set off that motion, the phonons' mean energy is 32 meV, and so the Huang–Rhys factor is 27. That makes the band 0.39 eV wide at half its height in the cold, and 0.53 eV at 300 K. The two states' parabolas cross 0.96 eV up, which is the classical barrier to capture without light. Any error in HSE06's gap passes into these energies. Stiff modes rule the phonons' mean energy, so the Huang–Rhys factor is a lower bound. In our tests in GaN, this method's emission peaks were 0.15 to 0.9 eV too low.", "These numbers aren't settled, and are only for information. Counted from the valence-band top, the runs put the level (+1/0) at 0.13 eV.", "With the Fermi level less than 1.59 eV below the conduction-band bottom its energy is below zero, so it would form until it had pushed the Fermi level back.", "The remaining notes are on the crystal's structure and ground state.", "Another structure of this formula, one from Alexandria in space group P3m1, lies 6 meV per atom below the crystal."]}, "run_times": {"this_property": ["Our DFT code, r²SCAN single point (10 atoms, 49 k-points): 7 s on 4 vCPUs (AMD EPYC).", "Our DFT code, HSE06 single point (10 atoms, 25 k-points): 17 s on 16 vCPUs (AMD EPYC).", "Our DFT code, r²SCAN single point with band energies (10 atoms, 81 k-points, bands at 4 k-points): 8 s on 4 vCPUs (AMD EPYC).", "Our DFT code, r²SCAN DFPT Γ-point phonons, permittivity and Born charges with their ground state (10 atoms, 49 k-points, further k-points of its own for the field's response): 24 s on 16 vCPUs (AMD EPYC).", "pydefect, finite-size charge corrections, 27 runs: 2 to 5 s each on 4 vCPUs, summing to 82 s.", "Its runs, timed or not, include those on the perfect crystal, and any on an element, but not those behind its hull of competing phases."]}}